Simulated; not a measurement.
{"formula": "RaAl2As2O7", "space_group": "R32", "property": "electric field gradients and quadrupole couplings", "method": {"name": "r²SCAN", "program": "dft", "known_error": "In our tests on 74 crystals, 83 quadrupole couplings of various elements lay typically 10% from the measured ones, and within 25% four times in five, though small ones can be far off."}, "notes": ["The gradients are for atoms at rest. Vzz is the tensor's principal value of largest size. A coupling is the size of eQVzz/h, for the isotope's tabulated quadrupole moment Q (Stone, IAEA, INDC(NDS)-0833, 2021). A site's number counts its element's sites in the structure's order.", "We haven't compared a gradient at Ra with measurement, so the known error doesn't cover it.", "The values leave out spin–orbit coupling.", "The remaining notes are on the crystal's structure and ground state.", "Nearly all the compounds of Ra from which the hull is built are copies of like elements' compounds, so a missing competing phase is likelier than usual.", "The gap in r²SCAN is typically 20 to 30% too narrow, by our tests."], "values": {"sites": {"Ra": {"Vzz_1e21_V_per_m2": 6.9, "asymmetry": 0.0}, "Al": {"Vzz_1e21_V_per_m2": -1.65, "asymmetry": 0.0, "isotope": "27Al", "quadrupole_coupling_size_MHz": 5.83, "highest_NQR_line_MHz": 1.75}, "As": {"Vzz_1e21_V_per_m2": -26.1, "asymmetry": 0.0, "Vzz_axis": "along c", "isotope": "75As", "quadrupole_coupling_size_MHz": 196, "highest_NQR_line_MHz": 98.0}, "O1": {"Vzz_1e21_V_per_m2": 3.66, "asymmetry": 0.0, "isotope": "17O", "quadrupole_coupling_size_MHz": 2.26, "highest_NQR_line_MHz": 0.679}, "O2": {"Vzz_1e21_V_per_m2": 8.77, "asymmetry": 0.21, "isotope": "17O", "quadrupole_coupling_size_MHz": 5.43, "highest_NQR_line_MHz": 1.61}}}, "structure": {"cell": {"a": 5.357, "c": 24.45}, "sites": [["Ra", "3a", 0, 0, 0], ["Al", "6c", 0, 0, 0.4308], ["As", "6c", 0, 0, 0.2274], ["O", "3b", 0, 0, 0.5], ["O", "18f", 0.0108, 0.4504, 0.9314]], "relaxed_in": "r²SCAN", "starting_structure": "a guess, made by putting other elements into another crystal's structure, with its cell estimated from like compounds, by learned potentials and a fit to DFT's volumes"}, "ground_state": {"method": "r²SCAN", "program": "dft", "energy_above_hull_meV_per_atom": 0, "magnetic_order": "none"}, "notes_on_the_results": {"notes": ["By Löwdin's projections, As's p orbital along the axis of Vzz holds 1.00 electrons, and the two across it 0.58 each on average. These counts move charge from anions to cations, so they compare only between sites with like neighbours, and to about 0.03 electron. In our tests such counts followed large changes of a gradient, but not always those of about 10%."]}, "run_times": {"this_property": ["r²SCAN single point with electric field gradients (12 atoms, 196 k-points): 20 s on 4 vCPUs (Intel Xeon).", "r²SCAN single point (12 atoms, 196 k-points): 27 s on 4 vCPUs (Intel Xeon).", "Together these used 3.1 vCPU-minutes."]}}